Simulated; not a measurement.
{"formula": "C14H17ClN2O3", "space_group": "P-1", "property": "spin–orbit splittings at the band edges", "method": {"name": "r²SCAN with spin–orbit coupling", "program": "dft", "known_error": "In our tests on 11 semiconductors with no atom heavier than tellurium, r²SCAN's split-off energies were typically 5% under the measured ones (in Carrier and Wei, arXiv:cond-mat/0403409), while its gaps are usually too narrow, and its spin splittings have had only one test against measurement (Sakano et al., arXiv:1205.3005)."}, "notes": ["The bands, and so the gap, were made self-consistent with spin–orbit coupling, with no atom moved.", "The crystal has an inversion, which with time reversal keeps every level twofold, so no band's spins are split.", "Coordinates of k are in the reciprocal axes of the conventional cell.", "The remaining notes are on the crystal's structure and ground state.", "In a crystal of molecules, the gap in r²SCAN+rVV10 was typically 35 to 45% narrower than by G₀W₀ in our tests."], "values": {"r²SCAN_gap_without_the_coupling_eV": 2.12, "r²SCAN_gap_with_the_coupling_eV": 2.12, "valence_top_at": "near k = (−0.25, 0.08, 0.42)", "conduction_bottom_at": "zone-boundary point k = (−0.5, 0.5, 0.5)", "valence_spin_splitting_meV": 0, "valence_spin_splitting_coefficient_α_eV_Å": 0, "conduction_spin_splitting_meV": 0, "conduction_spin_splitting_coefficient_α_eV_Å": 0}, "structure": {"cell": {"a": 6.706, "b": 9.093, "c": 11.652, "alpha": 94.34, "beta": 100.9, "gamma": 102.92}, "sites": [["C", "2i", 0.0255, 0.4757, 0.1965], ["C", "2i", 0.073, 0.6113, 0.131], ["C", "2i", 0.1565, 0.7668, 0.5242], ["C", "2i", 0.1897, 0.8765, 0.1727], ["C", "2i", 0.2063, 0.9028, 0.7241], ["C", "2i", 0.2134, 0.9119, 0.6061], ["C", "2i", 0.2589, 0.0096, 0.2636], ["C", "2i", 0.2578, 0.0307, 0.8068], ["C", "2i", 0.2771, 0.0587, 0.5734], ["C", "2i", 0.3294, 0.1632, 0.235], ["C", "2i", 0.3371, 0.1848, 0.1082], ["C", "2i", 0.3195, 0.1738, 0.7724], ["C", "2i", 0.3307, 0.1906, 0.656], ["C", "2i", 0.4001, 0.3465, 0.6211], ["H", "2i", 0.0355, 0.6266, 0.8672], ["H", "2i", 0.0663, 0.376, 0.9297], ["H", "2i", 0.0318, 0.7654, 0.4488], ["H", "2i", 0.0938, 0.5143, 0.7532], ["H", "2i", 0.1107, 0.6709, 0.5725], ["H", "2i", 0.1658, 0.4627, 0.2555], ["H", "2i", 0.1939, 0.6053, 0.0809], ["H", "2i", 0.1588, 0.791, 0.7511], ["H", "2i", 0.179, 0.1559, 0.0536], ["H", "2i", 0.2465, 0.0167, 0.897], ["H", "2i", 0.2873, 0.7512, 0.4857], ["H", "2i", 0.2888, 0.3701, 0.5473], ["H", "2i", 0.3411, 0.1944, 0.4386], ["H", "2i", 0.3604, 0.2747, 0.8363], ["H", "2i", 0.4264, 0.1123, 0.0737], ["H", "2i", 0.4205, 0.4336, 0.6946], ["H", "2i", 0.4493, 0.6376, 0.4055], ["O", "2i", 0.1483, 0.7448, 0.2174], ["O", "2i", 0.168, 0.8841, 0.0669], ["O", "2i", 0.382, 0.2736, 0.3123], ["N", "2i", 0.2467, 0.9779, 0.3717], ["N", "2i", 0.2934, 0.0852, 0.4584], ["Cl", "2i", 0.4573, 0.376, 0.0924]], "relaxed_in": "r²SCAN+rVV10", "starting_structure": "a measured one from the Crystallography Open Database"}, "ground_state": {"method": "r²SCAN+rVV10", "program": "dft", "energy_above_hull_meV_per_atom": 240, "magnetic_order": "none"}, "notes_on_the_results": {"notes": ["Without the coupling, neither edge is a threefold level that lies clear of the other bands, so no split-off energy is given.", "The remaining notes are on the crystal's structure and ground state.", "Its volume ends 8% smaller than in the measured structure from which it began. The calculation leaves out thermal and zero-point expansion."]}, "run_times": {"this_property": ["r²SCAN single point, 2 runs (74 atoms): 16 s (18 k-points) and 62 s (72 k-points) on 16 vCPUs (Intel Xeon).", "r²SCAN single point with band energies, 3 runs (74 atoms, 18 k-points): from 8 s (bands at 15 k-points) to 48 s (bands at 68 k-points) on 16 vCPUs, summing to 68 s.", "r²SCAN+SOC single point with band energies (74 atoms, 18 k-points, with a search for the band edges over many further k-points): 19 s on 16 vCPUs (AMD EPYC).", "Together these used 44 vCPU-minutes."]}}